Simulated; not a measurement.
{"formula": "SrCaLaSbO6", "space_group": "Pc", "property": "relaxed structure and formation energy", "method": {"name": "r²SCAN", "program": "dft", "known_error": "On oxides and halides in our tests, it missed measured formation enthalpies by 0.07 eV per atom and volumes by 1% on average. Its competing phases and elements may have used any of our builds. Put on one zero, their energies agreed within 0.13 meV per atom in nine of ten, but about one magnetic run in fifty ended in another state."}, "notes": ["A learned potential took the relaxation's first steps, and DFT finished it. No distortion of lower symmetry was looked for, except any that an order of spins or orbitals brings, so the crystal may be unstable against one.", "The values with spin–orbit coupling rest on a further run, with no atom moved. All the others leave it out.", "The hull is built from a list of measured and predicted phases of these elements, in the same method. Most of those were relaxed by a learned potential and then loosely by DFT, which in a few left the potential's cell as it was.", "A label such as O1 counts that element's sites, in the structure's order.", "The gap in r²SCAN is typically 20 to 30% too narrow, by our tests."], "values": {"formation_energy_eV_per_atom": -2.92, "energy_above_hull_meV_per_atom": 0, "cohesive_energy_eV_per_atom": 5.66, "band_gap_eV": 4.66, "gap_is_direct": false, "least_direct_gap_eV": 4.81, "density_g_per_cm3": 5.7, "volume_Å3_per_atom": 14.1, "magnetic_order": "none", "formation_energy_with_spin_orbit_eV_per_atom": -2.916, "band_gap_with_spin_orbit_eV": 4.66, "least_direct_gap_with_spin_orbit_eV": 4.82, "dimensions_of_bonding": 3, "is_polar": true, "nearest_neighbours_Å": {"Sb–O": 1.99, "Ca–O": 2.28, "La–O": 2.41, "Sr–O": 2.49}, "neighbours": {"Sr": "8 O at 2.49 to 2.94 Å [1 more O at 3.37 Å]", "Ca": "6 O (1 at 2.28, 2 at 2.29 and 3 at 2.31 Å) [CaO₆ octahedron, angles 84 to 95°]", "La": "8 O at 2.41 to 3.00 Å [1 more O at 3.46 Å]", "Sb": "6 O (3 at 1.99 and 3 at 2.00 Å) [SbO₆ octahedron, angles 86 to 94°]", "O1 and O2": "1 Sb at 1.99 to 2.00 Å, 1 Ca at 2.29 to 2.31 Å, 1 La at 2.41 to 2.49 Å and 1 Sr at 2.49 to 2.61 Å", "O3 and O5": "1 Sb at 1.99 to 2.00 Å, 1 Ca at 2.28 to 2.31 Å, 1 La at 2.44 to 2.45 Å and 2 Sr at 2.79 to 2.94 Å", "O4": "1 Sb at 2.00 Å, 1 Ca at 2.31 Å, 1 Sr at 2.50 Å and 2 La at 2.65 and 3.00 Å", "O6": "1 Sb at 1.99 Å, 1 Ca at 2.29 Å, 1 Sr at 2.53 Å and 2 La at 2.74 and 2.90 Å"}, "shortest_distances_of_other_pairs_Å": {"Ca–La": 3.38, "La–Sb": 3.38, "Sr–Ca": 3.39, "Sr–Sb": 3.4, "Sr–La": 4.0}, "lowest_mixture_of_other_formulas": [{"formula": "SrCa3La2Sb2O12", "space_group": "P1", "share_of_atoms": 0.667, "formation_energy_eV_per_atom": -2.917, "structure_is_from": "the Materials Project"}, {"formula": "Sr2LaSbO6", "space_group": "P2_1/c", "share_of_atoms": 0.333, "formation_energy_eV_per_atom": -2.852, "structure_is_from": "the Materials Project"}], "energy_above_that_mixture_meV_per_atom": -25}, "structure": {"cell": {"a": 5.767, "b": 5.931, "c": 10.051, "beta": 124.88}, "sites": [["Sr", "2a", 0, 0.2077, 0], ["Ca", "2a", 0.2615, 0.2449, 0.7501], ["La", "2a", 0.5228, 0.3019, 0.4978], ["Sb", "2a", 0.7616, 0.2488, 0.2505], ["O", "2a", 0.0984, 0.2163, 0.4804], ["O", "2a", 0.4425, 0.291, 0.0194], ["O", "2a", 0.5315, 0.0674, 0.3018], ["O", "2a", 0.6254, 0.481, 0.8066], ["O", "2a", 0.878, 0.0326, 0.6934], ["O", "2a", 0.9918, 0.4433, 0.2071]], "relaxed_in": "r²SCAN", "before_relaxation": {"source": "a calculated one from the Alexandria database", "space_group": "Pc", "cell": {"a": 5.808, "b": 5.997, "c": 10.142, "beta": 124.8}, "sites": [["Sr", "2a", 0, 0.2069, 0], ["Ca", "2a", 0.2623, 0.2447, 0.7499], ["La", "2a", 0.5246, 0.3037, 0.4969], ["Sb", "2a", 0.7624, 0.249, 0.2503], ["O", "2a", 0.1049, 0.2125, 0.4798], ["O", "2a", 0.4398, 0.2963, 0.0193], ["O", "2a", 0.5323, 0.0684, 0.3035], ["O", "2a", 0.6292, 0.4816, 0.8104], ["O", "2a", 0.8734, 0.034, 0.6898], ["O", "2a", 0.992, 0.4439, 0.2054]]}}, "notes_on_the_results": {"notes": ["Through its 8 O, Sr shares faces with 1 Ca and 1 Sb, edges with 2 Ca, 4 La and 2 Sb, and corners with 4 Sr, 1 Ca, 2 La and 1 Sb. Through its 6 O, Ca shares faces with 1 Sr and 1 La, edges with 2 Sr and 2 La, and corners with 1 Sr, 1 La and 6 Sb. Through its 8 O, La shares faces with 1 Ca and 1 Sb, edges with 4 Sr, 2 Ca and 2 Sb, and corners with 2 Sr, 1 Ca, 4 La and 1 Sb. Through its 6 O, Sb shares faces with 1 Sr and 1 La, edges with 2 Sr and 2 La, and corners with 1 Sr, 6 Ca and 1 La.", "The formation energy is relative to fcc Sr (ferromagnetic in r²SCAN, unlike the real metal; the moments lower that metal by about 8 meV per Sr atom), fcc Ca, double hcp La, rhombohedral Sb and O₂ molecules.", "Another structure of this formula, one from the Materials Project in space group P-1, lies 76 meV per atom above the crystal.", "No moments survive from a start with parallel spins.", "The band gap is indirect, from a point near k = (0.04, 0.5, −0.38) to Γ. The least direct gap lies at Γ. Here k is in the reciprocal axes of the conventional cell."]}, "run_times": {"relaxation_and_ground_state": ["The learned potential PET-MAD, first guess at the structure, which DFT may not use (20 atoms): 15 s on 4 vCPUs (AMD EPYC).", "r²SCAN single point, 2 runs (20 atoms): 14 s (24 k-points) and 31 s (36 k-points, spin-polarised) on 4 vCPUs (AMD EPYC).", "r²SCAN single point (20 atoms, 150 k-points): 20 s on 16 vCPUs (AMD EPYC).", "r²SCAN relaxation (20 atoms, 36 k-points, 5 steps): 13 s on 16 vCPUs (AMD EPYC).", "r²SCAN single point with band energies (20 atoms, 36 k-points, bands at 97 k-points): 23 s on 16 vCPUs (AMD EPYC).", "r²SCAN single point with band energies, 2 runs (20 atoms, 36 k-points): 23 s (bands at 10 k-points) and 25 s (bands at 15 k-points) on 4 vCPUs (AMD EPYC).", "r²SCAN+SOC single point with band energies (20 atoms, 24 k-points, bands at 13 k-points): 23 s on 16 vCPUs (AMD EPYC).", "Together these used 28 vCPU-minutes."]}}